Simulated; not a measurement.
{"formula": "Pb3OSeS", "space_group": "P2_1/m", "property": "electric field gradients and quadrupole couplings", "method": {"name": "r²SCAN+rVV10", "program": "dft", "known_error": "In our tests on 74 crystals, 83 quadrupole couplings of various elements lay typically 10% from the measured ones, and within 25% four times in five, though small ones can be far off."}, "notes": ["The gradients are for atoms at rest. Vzz is the tensor's principal value of largest size. A coupling is the size of eQVzz/h, for the isotope's tabulated quadrupole moment Q (Stone, IAEA, INDC(NDS)-0833, 2021). A site's number counts its element's sites in the structure's order.", "Spin–orbit coupling is left out, which can move the gradients at and beside Pb. In our tests it moved some heavy elements' by next to nothing, and Bi's in Bi₂Se₃ by over half.", "We haven't compared a gradient at Pb1, Pb2 and Pb3 with measurement, so the known error doesn't cover it.", "The remaining notes are on the crystal's structure and ground state.", "Without spin–orbit coupling, the gap in r²SCAN+rVV10 of a compound of Pb, Bi or Po can be far wider than the real one, as it is in PbTe and Bi₂Te₃.", "With spin–orbit coupling a gap in r²SCAN+rVV10 is usually too narrow, so it needn't be nearer the real one than the gap without."], "values": {"sites": {"Pb1": {"Vzz_1e21_V_per_m2": -13.7, "asymmetry": 0.19}, "Pb2": {"Vzz_1e21_V_per_m2": -32.4, "asymmetry": 0.4}, "Pb3": {"Vzz_1e21_V_per_m2": -21.6, "asymmetry": 0.02}, "O": {"Vzz_1e21_V_per_m2": 1.96, "asymmetry": 0.45, "Vzz_axis": "at 21° to its shortest bond (to Pb)", "isotope": "17O", "quadrupole_coupling_size_MHz": 1.21, "highest_NQR_line_MHz": 0.351}, "Se": {"Vzz_1e21_V_per_m2": -8.15, "asymmetry": 0.06}, "S": {"Vzz_1e21_V_per_m2": 3.01, "asymmetry": 0.1, "isotope": "33S", "quadrupole_coupling_size_MHz": 5.06, "highest_NQR_line_MHz": 2.53}}}, "structure": {"cell": {"a": 8.213, "b": 4.101, "c": 9.14, "beta": 104.93}, "sites": [["Pb", "2e", 0.039, 0.25, 0.2969], ["Pb", "2e", 0.3092, 0.25, 0.9608], ["Pb", "2e", 0.5593, 0.25, 0.36], ["O", "2e", 0.5717, 0.25, 0.1167], ["Se", "2e", 0.7411, 0.25, 0.7793], ["S", "2e", 0.1931, 0.25, 0.5944]], "relaxed_in": "r²SCAN+rVV10", "starting_structure": "a calculated one from the Alexandria database"}, "ground_state": {"method": "r²SCAN+rVV10", "program": "dft", "energy_above_hull_meV_per_atom": 16, "magnetic_order": "none"}, "notes_on_the_results": {"notes": ["By Löwdin's projections, O's p orbital along the axis of Vzz holds 1.61 electrons, and the two across it 1.67 each on average. These counts move charge from anions to cations, so they compare only between sites with like neighbours, and to about 0.03 electron. In our tests an imbalance of under 0.2 electron followed the gradient poorly."]}, "run_times": {"this_property": ["r²SCAN+rVV10 single point with electric field gradients (12 atoms, 144 k-points): 10 s on 16 vCPUs (Intel Xeon).", "r²SCAN+rVV10 single point (12 atoms, 144 k-points): 7 s on 16 vCPUs (AMD EPYC).", "Together these used 4.5 vCPU-minutes."]}}